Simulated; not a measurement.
{"material": "amorphous Lu₀.₆Y₀.₄O₁.₅ on GaN", "family": "amorphous insulators on GaN and silicon carbide", "design": {"channel": "GaN", "host": "Lu", "guest": "Y", "share": 0.4, "nitrogen": 0}, "what": "one periodic stack of amorphous Lu₀.₆Y₀.₄O₁.₅ and GaN(0001), with two interfaces", "formula": "Ga120Lu24Y16H18N120O69", "method": "Quenched from the melt with the learned potential PET-MAD, and partly relaxed in r²SCAN with the channel's inner planes held. The barriers use this stack's line-up, HSE06 edges for the channel, and dielectric-dependent PBE0 edges for the vibrating glass. The channel is two mirrored halves, whose backs are capped with hydrogen and face each other across a gap.", "check_against_measurements": {"summary": "Barriers for holes were compared with 18 photoemission values from three groups, mostly of simple oxides on GaN. A change of insulator within one group's values was 0.63 eV off, against 1.03 eV for predicting no change, but among the metal oxides alone it was hardly better than predicting no change. Barriers for electrons failed the same check (1.6 eV off, no better than no change), and oxynitrides, the interface's own dipole and the other properties are unchecked.", "properties": {"barrier for holes": {"bar": "missed, with an error in a change of 0.63 eV, where 0.5 was allowed and predicting no change gives 1.03", "least_change_taken_as_resolved": "0.65 eV"}}, "failed": {"barrier for electrons": "an error in a change of 1.63 eV, against a bar of 0.50 and 1.60 for predicting no change"}}, "known_limit": "Against 12 measured cases on GaN and SiC, ten of this method's conduction edges were within about 0.8 eV, as often high as low. MgO's was about 3 eV too low, and that of an oxide of Al and Ti 1.5 eV too high. So a change in the barrier for electrons between insulators was no better than predicting none.", "caveats": ["By our own rule, a cell is partly crystallised if its cations' strongest Bragg peak is over half a perfect crystal's. Glassy ones have 0.15 to 0.4 of it, and some lie between.", "The hybrid's gaps of these glasses can miss those of real films by about 2 eV either way. Silica's is 9.9 eV against a measured 8.9 (Afanas'ev and Stesmans, 2000), and MgO's barriers on GaN are 2.3 eV for holes and 0.1 for electrons, against a measured 1.2 and 2.8 (Supardan and colleagues, 2019)."], "caution": "Some of these results are doubtful; see the notes after them.", "quench_ps": 13.8, "partly_crystallised": false, "strongest_bragg_peak_of_the_cations": 0.333, "barriers_ev": {"electrons": 1.091, "holes": 1.446}, "r2scan_gap_at_one_k_point_ev": 2.306, "largest_force_left_ev_angstrom": 0.619, "structure_from_learned_potential": {"lattice_angstrom": [[9.567, 5.524, 0.0], [-9.567, 5.524, 0.0], [0.0, 0.0, 45.438]], "sites_fractional": [["Ga", 0.9976, 0.5009, 0.6173], ["Ga", 0.1631, 0.8357, 0.619], ["Ga", 0.9979, 0.0052, 0.6173], ["Ga", 0.1635, 0.3349, 0.6141], ["Ga", 0.3293, 0.6696, 0.6191], ["Ga", 0.3276, 0.1706, 0.6164], ["Ga", 0.499, 0.5043, 0.6168], ["Ga", 0.6612, 0.84, 0.6195], ["Ga", 0.496, 0.0046, 0.618], ["Ga", 0.6654, 0.3407, 0.6179], ["Ga", 0.8298, 0.6719, 0.6184], ["Ga", 0.8238, 0.167, 0.6156], ["N", 0.1642, 0.6694, 0.604], ["N", 0.3286, 0.0018, 0.604], ["N", 0.1625, 0.1676, 0.602], ["N", 0.3323, 0.5055, 0.6032], ["N", 0.4951, 0.8371, 0.6044], ["N", 0.4968, 0.3367, 0.6031], ["N", 0.6652, 0.6741, 0.6042], ["N", 0.8293, 0.0017, 0.6034], ["N", 0.6586, 0.1709, 0.6029], ["N", 0.832, 0.5059, 0.604], ["N", 0.9975, 0.8363, 0.6042], ["N", 0.994, 0.3336, 0.6025], ["Ga", 0.1668, 0.6672, 0.5608], ["Ga", 0.3326, 0.9997, 0.5607], ["Ga", 0.1661, 0.1661, 0.5596], ["Ga", 0.334, 0.5016, 0.5602], ["Ga", 0.4995, 0.8337, 0.561], ["Ga", 0.4998, 0.3336, 0.5603], ["Ga", 0.667, 0.6682, 0.5608], ["Ga", 0.8327, 0.9996, 0.5605], ["Ga", 0.665, 0.1671, 0.5601], ["Ga", 0.8331, 0.5009, 0.5607], ["Ga", 1.0, 0.8335, 0.5609], ["Ga", 0.9989, 0.3335, 0.5598], ["N", 0.0, 0.5, 0.5462], ["N", 0.1667, 0.8333, 0.5462], ["N", 0.0, 0.0, 0.5462], ["N", 0.1667, 0.3333, 0.5462], ["N", 0.3333, 0.6667, 0.5462], ["N", 0.3333, 0.1667, 0.5462], ["N", 0.5, 0.5, 0.5462], ["N", 0.6667, 0.8333, 0.5462], ["N", 0.5, 0.0, 0.5462], ["N", 0.6667, 0.3333, 0.5462], ["N", 0.8333, 0.6667, 0.5462], ["N", 0.8333, 0.1667, 0.5462], ["Ga", 0.0, 0.5, 0.5032], ["Ga", 0.1667, 0.8333, 0.5032], ["Ga", 0.0, 0.0, 0.5032], ["Ga", 0.1667, 0.3333, 0.5032], ["Ga", 0.3333, 0.6667, 0.5032], ["Ga", 0.3333, 0.1667, 0.5032], ["Ga", 0.5, 0.5, 0.5032], ["Ga", 0.6667, 0.8333, 0.5032], ["Ga", 0.5, 0.0, 0.5032], ["Ga", 0.6667, 0.3333, 0.5032], ["Ga", 0.8333, 0.6667, 0.5032], ["Ga", 0.8333, 0.1667, 0.5032], ["N", 0.1667, 0.6667, 0.4891], ["N", 0.3333, 1.0, 0.4891], ["N", 0.1667, 0.1667, 0.4891], ["N", 0.3333, 0.5, 0.4891], ["N", 0.5, 0.8333, 0.4891], ["N", 0.5, 0.3333, 0.4891], ["N", 0.6667, 0.6667, 0.4891], ["N", 0.8333, 1.0, 0.4891], ["N", 0.6667, 0.1667, 0.4891], ["N", 0.8333, 0.5, 0.4891], ["N", 0.0, 0.8333, 0.4891], ["N", 1.0, 0.3333, 0.4891], ["Ga", 0.1667, 0.6667, 0.446], ["Ga", 0.3333, 1.0, 0.446], ["Ga", 0.1667, 0.1667, 0.446], ["Ga", 0.3333, 0.5, 0.446], ["Ga", 0.5, 0.8333, 0.446], ["Ga", 0.5, 0.3333, 0.446], ["Ga", 0.6667, 0.6667, 0.446], ["Ga", 0.8333, 1.0, 0.446], ["Ga", 0.6667, 0.1667, 0.446], ["Ga", 0.8333, 0.5, 0.446], ["Ga", 0.0, 0.8333, 0.446], ["Ga", 1.0, 0.3333, 0.446], ["N", 0.0, 0.5, 0.4319], ["N", 0.1667, 0.8333, 0.4319], ["N", 0.0, 0.0, 0.4319], ["N", 0.1667, 0.3333, 0.4319], ["N", 0.3333, 0.6667, 0.4319], ["N", 0.3333, 0.1667, 0.4319], ["N", 0.5, 0.5, 0.4319], ["N", 0.6667, 0.8333, 0.4319], ["N", 0.5, 0.0, 0.4319], ["N", 0.6667, 0.3333, 0.4319], ["N", 0.8333, 0.6667, 0.4319], ["N", 0.8333, 0.1667, 0.4319], ["Ga", 0.0, 0.5, 0.3889], ["Ga", 0.1667, 0.8333, 0.3889], ["Ga", 0.0, 0.0, 0.3889], ["Ga", 0.1667, 0.3333, 0.3889], ["Ga", 0.3333, 0.6667, 0.3889], ["Ga", 0.3333, 0.1667, 0.3889], ["Ga", 0.5, 0.5, 0.3889], ["Ga", 0.6667, 0.8333, 0.3889], ["Ga", 0.5, 0.0, 0.3889], ["Ga", 0.6667, 0.3333, 0.3889], ["Ga", 0.8333, 0.6667, 0.3889], ["Ga", 0.8333, 0.1667, 0.3889], ["N", 0.1667, 0.6667, 0.3748], ["N", 0.3333, 1.0, 0.3748], ["N", 0.1667, 0.1667, 0.3748], ["N", 0.3333, 0.5, 0.3748], ["N", 0.5, 0.8333, 0.3748], ["N", 0.5, 0.3333, 0.3748], ["N", 0.6667, 0.6667, 0.3748], ["N", 0.8333, 1.0, 0.3748], ["N", 0.6667, 0.1667, 0.3748], ["N", 0.8333, 0.5, 0.3748], ["N", 0.0, 0.8333, 0.3748], ["N", 1.0, 0.3333, 0.3748], ["H", 0.3333, 1.0, 0.3523], ["H", 0.1667, 0.1667, 0.3523], ["H", 0.3333, 0.5, 0.3523], ["H", 0.5, 0.8333, 0.3523], ["H", 0.6667, 0.6667, 0.3523], ["H", 0.6667, 0.1667, 0.3523], ["H", 0.8333, 0.5, 0.3523], ["H", 0.0, 0.8333, 0.3523], ["H", 1.0, 0.3333, 0.3523], ["Ga", 0.0068, 0.5085, 0.998], ["Ga", 0.1707, 0.8371, 0.0004], ["Ga", 0.0014, 0.9976, 0.9987], ["Ga", 0.1712, 0.3328, 0.9992], ["Ga", 0.3406, 0.6667, 0.0012], ["Ga", 0.336, 0.1673, 0.9995], ["Ga", 0.5038, 0.5002, 0.0027], ["Ga", 0.6699, 0.8332, 0.0082], ["Ga", 0.5106, 0.0012, 0.9972], ["Ga", 0.6664, 0.3304, 0.9958], ["Ga", 0.8347, 0.6646, 0.003], ["Ga", 0.8414, 0.1736, 0.9983], ["N", 0.1739, 0.6709, 0.0141], ["N", 0.3425, 0.0016, 0.0131], ["N", 0.1663, 0.1645, 0.0137], ["N", 0.3346, 0.498, 0.015], ["N", 0.5046, 0.8365, 0.015], ["N", 0.5037, 0.332, 0.0141], ["N", 0.6696, 0.6679, 0.0168], ["N", 0.8371, 0.0032, 0.0134], ["N", 0.6725, 0.1688, 0.0126], ["N", 0.834, 0.4948, 0.0134], ["N", 0.0026, 0.8343, 0.0149], ["N", 0.0068, 0.3392, 0.0131], ["Ga", 0.1667, 0.6668, 0.0569], ["Ga", 0.335, 0.0004, 0.0563], ["Ga", 0.1671, 0.1668, 0.0566], ["Ga", 0.3327, 0.4991, 0.0575], ["Ga", 0.4987, 0.8344, 0.0581], ["Ga", 0.501, 0.3321, 0.0568], ["Ga", 0.6669, 0.6654, 0.0592], ["Ga", 0.8362, 0.003, 0.0575], ["Ga", 0.6673, 0.1675, 0.0558], ["Ga", 0.833, 0.4973, 0.0564], ["Ga", 0.0009, 0.8341, 0.0574], ["Ga", 0.0014, 0.3349, 0.0562], ["N", 0.0, 0.5, 0.0712], ["N", 0.1667, 0.8333, 0.0712], ["N", 0.0, 0.0, 0.0712], ["N", 0.1667, 0.3333, 0.0712], ["N", 0.3333, 0.6667, 0.0712], ["N", 0.3333, 0.1667, 0.0712], ["N", 0.5, 0.5, 0.0712], ["N", 0.6667, 0.8333, 0.0712], ["N", 0.5, 0.0, 0.0712], ["N", 0.6667, 0.3333, 0.0712], ["N", 0.8333, 0.6667, 0.0712], ["N", 0.8333, 0.1667, 0.0712], ["Ga", 0.0, 0.5, 0.1143], ["Ga", 0.1667, 0.8333, 0.1143], ["Ga", 0.0, 0.0, 0.1143], ["Ga", 0.1667, 0.3333, 0.1143], ["Ga", 0.3333, 0.6667, 0.1143], ["Ga", 0.3333, 0.1667, 0.1143], ["Ga", 0.5, 0.5, 0.1143], ["Ga", 0.6667, 0.8333, 0.1143], ["Ga", 0.5, 0.0, 0.1143], ["Ga", 0.6667, 0.3333, 0.1143], ["Ga", 0.8333, 0.6667, 0.1143], ["Ga", 0.8333, 0.1667, 0.1143], ["N", 0.1667, 0.6667, 0.1284], ["N", 0.3333, 1.0, 0.1284], ["N", 0.1667, 0.1667, 0.1284], ["N", 0.3333, 0.5, 0.1284], ["N", 0.5, 0.8333, 0.1284], ["N", 0.5, 0.3333, 0.1284], ["N", 0.6667, 0.6667, 0.1284], ["N", 0.8333, 1.0, 0.1284], ["N", 0.6667, 0.1667, 0.1284], ["N", 0.8333, 0.5, 0.1284], ["N", 0.0, 0.8333, 0.1284], ["N", 1.0, 0.3333, 0.1284], ["Ga", 0.1667, 0.6667, 0.1715], ["Ga", 0.3333, 1.0, 0.1715], ["Ga", 0.1667, 0.1667, 0.1715], ["Ga", 0.3333, 0.5, 0.1715], ["Ga", 0.5, 0.8333, 0.1715], ["Ga", 0.5, 0.3333, 0.1715], ["Ga", 0.6667, 0.6667, 0.1715], ["Ga", 0.8333, 1.0, 0.1715], ["Ga", 0.6667, 0.1667, 0.1715], ["Ga", 0.8333, 0.5, 0.1715], ["Ga", 0.0, 0.8333, 0.1715], ["Ga", 1.0, 0.3333, 0.1715], ["N", 0.0, 0.5, 0.1856], ["N", 0.1667, 0.8333, 0.1856], ["N", 0.0, 0.0, 0.1856], ["N", 0.1667, 0.3333, 0.1856], ["N", 0.3333, 0.6667, 0.1856], ["N", 0.3333, 0.1667, 0.1856], ["N", 0.5, 0.5, 0.1856], ["N", 0.6667, 0.8333, 0.1856], ["N", 0.5, 0.0, 0.1856], ["N", 0.6667, 0.3333, 0.1856], ["N", 0.8333, 0.6667, 0.1856], ["N", 0.8333, 0.1667, 0.1856], ["Ga", 0.0, 0.5, 0.2286], ["Ga", 0.1667, 0.8333, 0.2286], ["Ga", 0.0, 0.0, 0.2286], ["Ga", 0.1667, 0.3333, 0.2286], ["Ga", 0.3333, 0.6667, 0.2286], ["Ga", 0.3333, 0.1667, 0.2286], ["Ga", 0.5, 0.5, 0.2286], ["Ga", 0.6667, 0.8333, 0.2286], ["Ga", 0.5, 0.0, 0.2286], ["Ga", 0.6667, 0.3333, 0.2286], ["Ga", 0.8333, 0.6667, 0.2286], ["Ga", 0.8333, 0.1667, 0.2286], ["N", 0.1667, 0.6667, 0.2427], ["N", 0.3333, 1.0, 0.2427], ["N", 0.1667, 0.1667, 0.2427], ["N", 0.3333, 0.5, 0.2427], ["N", 0.5, 0.8333, 0.2427], ["N", 0.5, 0.3333, 0.2427], ["N", 0.6667, 0.6667, 0.2427], ["N", 0.8333, 1.0, 0.2427], ["N", 0.6667, 0.1667, 0.2427], ["N", 0.8333, 0.5, 0.2427], ["N", 0.0, 0.8333, 0.2427], ["N", 1.0, 0.3333, 0.2427], ["H", 0.3333, 1.0, 0.2652], ["H", 0.1667, 0.1667, 0.2652], ["H", 0.3333, 0.5, 0.2652], ["H", 0.5, 0.8333, 0.2652], ["H", 0.6667, 0.6667, 0.2652], ["H", 0.6667, 0.1667, 0.2652], ["H", 0.8333, 0.5, 0.2652], ["H", 0.0, 0.8333, 0.2652], ["H", 1.0, 0.3333, 0.2652], ["O", 0.4125, 0.9786, 0.8433], ["O", 0.2191, 0.5491, 0.9124], ["Y", 0.3693, 0.3324, 0.8697], ["Lu", 0.8141, 0.7235, 0.7484], ["Y", 0.3249, 0.4861, 0.6804], ["Y", 0.6653, 0.033, 0.6905], ["O", 0.4199, 0.4865, 0.835], ["O", 0.4893, 0.3064, 0.7802], ["Lu", 0.2683, 0.4687, 0.8069], ["Lu", 0.9937, 0.2258, 0.7449], ["Y", 0.9808, 0.2996, 0.6781], ["O", 0.1566, 0.723, 0.7184], ["O", 0.869, 0.1886, 0.9583], ["O", 0.3278, 0.1535, 0.898], ["O", 0.3099, 0.6536, 0.7844], ["O", 0.1663, 0.2964, 0.7774], ["O", 0.272, 0.1394, 0.8332], ["O", 0.3281, 0.6676, 0.6605], ["O", 0.6039, 0.9039, 0.8166], ["Lu", 0.4997, 0.6907, 0.7448], ["Lu", 0.9709, 0.1875, 0.8667], ["O", 0.6052, 0.1346, 0.8959], ["O", 0.9939, 0.4889, 0.6579], ["Lu", 0.59, 0.5016, 0.8083], ["Lu", 0.5945, 0.9828, 0.8599], ["Lu", 0.1611, 0.0811, 0.6896], ["O", 0.4891, 0.0136, 0.6602], ["O", 0.4859, 0.4702, 0.905], ["O", 0.9722, 0.3909, 0.7197], ["O", 0.6435, 0.3151, 0.9548], ["O", 0.1443, 0.266, 0.8949], ["O", 0.8794, 0.4634, 0.834], ["Lu", 0.1128, 0.1011, 0.8018], ["Y", 0.4748, 0.1679, 0.8163], ["Lu", 0.7497, 0.3333, 0.8691], ["O", 0.1616, 0.3341, 0.6544], ["O", 0.9786, 0.4161, 0.7722], ["O", 0.6551, 0.3602, 0.6583], ["Lu", 0.4904, 0.1926, 0.6801], ["Lu", 0.9762, 0.8024, 0.9374], ["O", 0.3254, 0.1608, 0.9596], ["O", 0.5413, 0.0001, 0.9566], ["O", 0.1608, 0.8402, 0.96], ["O", 0.9731, 0.8811, 0.7834], ["O", 0.1062, 0.7195, 0.7787], ["Y", 0.9886, 0.6462, 0.6843], ["Y", 0.0339, 0.3766, 0.9316], ["O", 0.074, 0.3246, 0.8314], ["O", 0.5751, 0.3435, 0.8465], ["Lu", 0.15, 0.5791, 0.7497], ["O", 0.9514, 0.0119, 0.8404], ["O", 0.8195, 0.5569, 0.7183], ["O", 0.6936, 0.8149, 0.7669], ["Y", 0.6325, 0.9984, 0.7717], ["Y", 0.8249, 0.8614, 0.6842], ["O", 0.3162, 0.8971, 0.9047], ["Lu", 0.7237, 0.0808, 0.9253], ["O", 0.9999, 0.0106, 0.6581], ["O", 0.1868, 0.3347, 0.9577], ["O", 0.1225, 0.7968, 0.8384], ["Y", 0.4469, 0.105, 0.9301], ["Y", 0.1611, 0.1386, 0.9296], ["Y", 0.3298, 0.8344, 0.6877], ["O", 0.1612, 0.2508, 0.7131], ["Lu", 0.3369, 0.3399, 0.7485], ["O", 0.7974, 0.1702, 0.6554], ["O", 0.6395, 0.2007, 0.7177], ["O", 0.7495, 0.9578, 0.8891], ["Y", 0.1509, 0.8937, 0.7488], ["Y", 0.2467, 0.7282, 0.9355], ["O", 0.3054, 0.5359, 0.7263], ["O", 0.5134, 0.8831, 0.7259], ["O", 0.6522, 0.6818, 0.7146], ["O", 0.772, 0.7075, 0.8321], ["Lu", 0.466, 0.1562, 0.7474], ["O", 0.4764, 0.335, 0.714], ["O", 0.5214, 0.5222, 0.9636], ["O", 0.8161, 0.66, 0.9637], ["O", 0.8257, 0.6797, 0.6606], ["O", 0.6635, 0.8691, 0.66], ["O", 0.1602, 0.8266, 0.66], ["O", 0.9887, 0.982, 0.9582], ["Lu", 0.7973, 0.3903, 0.7463], ["O", 0.4594, 0.5239, 0.7752], ["O", 0.3196, 0.0265, 0.7111], ["O", 0.0448, 0.9379, 0.8978], ["O", 0.9887, 0.8696, 0.7165], ["Lu", 0.9417, 0.663, 0.8133], ["O", 0.7533, 0.1733, 0.8446], ["Y", 0.6621, 0.5055, 0.934], ["Lu", 0.3642, 0.5091, 0.9354], ["Lu", 0.8466, 0.8278, 0.8749], ["O", 0.0356, 0.5393, 0.958], ["O", 0.8219, 0.6667, 0.9038], ["Lu", 0.7938, 0.8878, 0.8079], ["O", 0.3783, 0.6804, 0.9618], ["O", 0.3173, 0.1725, 0.6572], ["O", 0.859, 0.0766, 0.7112], ["O", 0.6814, 0.2153, 0.7796], ["O", 0.7766, 0.5586, 0.7784], ["O", 0.8689, 0.1025, 0.7831], ["O", 0.5031, 0.5152, 0.6575], ["Lu", 0.8856, 0.297, 0.809], ["Lu", 0.6465, 0.5115, 0.6877], ["O", 0.2407, 0.1109, 0.7615], ["Y", 0.2924, 0.8137, 0.8094], ["Lu", 0.2313, 0.9635, 0.8705], ["O", 0.8798, 0.2763, 0.8977], ["O", 0.4061, 0.9859, 0.7782]]}, "structure_after_r2scan": {"lattice_angstrom": [[9.567, 5.524, 0.0], [-9.567, 5.524, 0.0], [0.0, 0.0, 45.438]], "sites_fractional": [["Ga", 0.9968, 0.5072, 0.6165], ["Ga", 0.167, 0.8385, 0.6197], ["Ga", 0.995, 0.0017, 0.6169], ["Ga", 0.1616, 0.3337, 0.6159], ["Ga", 0.3284, 0.6634, 0.6192], ["Ga", 0.3277, 0.1715, 0.616], ["Ga", 0.4997, 0.5054, 0.6162], ["Ga", 0.6597, 0.8401, 0.6191], ["Ga", 0.495, 0.0015, 0.6193], ["Ga", 0.6629, 0.3376, 0.6174], ["Ga", 0.8293, 0.6717, 0.6177], ["Ga", 0.8273, 0.1686, 0.6169], ["N", 0.1663, 0.672, 0.6041], ["N", 0.331, 0.0037, 0.6042], ["N", 0.1601, 0.1672, 0.6024], ["N", 0.3299, 0.5005, 0.603], ["N", 0.4925, 0.8346, 0.6044], ["N", 0.4965, 0.3367, 0.6026], ["N", 0.6658, 0.6759, 0.6036], ["N", 0.8286, 0.0027, 0.6034], ["N", 0.6599, 0.1679, 0.6039], ["N", 0.8287, 0.5046, 0.6034], ["N", 0.9995, 0.8351, 0.6041], ["N", 0.9949, 0.3374, 0.6034], ["Ga", 0.1675, 0.6681, 0.561], ["Ga", 0.3332, 0.9999, 0.5609], ["Ga", 0.1658, 0.1665, 0.5599], ["Ga", 0.3331, 0.5006, 0.5603], ["Ga", 0.499, 0.8335, 0.5612], ["Ga", 0.4997, 0.3338, 0.5601], ["Ga", 0.6671, 0.6686, 0.5606], ["Ga", 0.8325, 1.0, 0.5605], ["Ga", 0.6652, 0.1664, 0.5607], ["Ga", 0.8326, 0.5007, 0.5604], ["Ga", 0.0005, 0.8333, 0.5609], ["Ga", 0.9992, 0.3338, 0.5603], ["N", 0.0, 0.5, 0.5462], ["N", 0.1667, 0.8333, 0.5462], ["N", 0.0, 0.0, 0.5462], ["N", 0.1667, 0.3333, 0.5462], ["N", 0.3333, 0.6667, 0.5462], ["N", 0.3333, 0.1667, 0.5462], ["N", 0.5, 0.5, 0.5462], ["N", 0.6667, 0.8333, 0.5462], ["N", 0.5, 0.0, 0.5462], ["N", 0.6667, 0.3333, 0.5462], ["N", 0.8333, 0.6667, 0.5462], ["N", 0.8333, 0.1667, 0.5462], ["Ga", 0.0, 0.5, 0.5032], ["Ga", 0.1667, 0.8333, 0.5032], ["Ga", 0.0, 0.0, 0.5032], ["Ga", 0.1667, 0.3333, 0.5032], ["Ga", 0.3333, 0.6667, 0.5032], ["Ga", 0.3333, 0.1667, 0.5032], ["Ga", 0.5, 0.5, 0.5032], ["Ga", 0.6667, 0.8333, 0.5032], ["Ga", 0.5, 0.0, 0.5032], ["Ga", 0.6667, 0.3333, 0.5032], ["Ga", 0.8333, 0.6667, 0.5032], ["Ga", 0.8333, 0.1667, 0.5032], ["N", 0.1667, 0.6667, 0.4891], ["N", 0.3333, 1.0, 0.4891], ["N", 0.1667, 0.1667, 0.4891], ["N", 0.3333, 0.5, 0.4891], ["N", 0.5, 0.8333, 0.4891], ["N", 0.5, 0.3333, 0.4891], ["N", 0.6667, 0.6667, 0.4891], ["N", 0.8333, 1.0, 0.4891], ["N", 0.6667, 0.1667, 0.4891], ["N", 0.8333, 0.5, 0.4891], ["N", 0.0, 0.8333, 0.4891], ["N", 1.0, 0.3333, 0.4891], ["Ga", 0.1667, 0.6667, 0.446], ["Ga", 0.3333, 1.0, 0.446], ["Ga", 0.1667, 0.1667, 0.446], ["Ga", 0.3333, 0.5, 0.446], ["Ga", 0.5, 0.8333, 0.446], ["Ga", 0.5, 0.3333, 0.446], ["Ga", 0.6667, 0.6667, 0.446], ["Ga", 0.8333, 1.0, 0.446], ["Ga", 0.6667, 0.1667, 0.446], ["Ga", 0.8333, 0.5, 0.446], ["Ga", 0.0, 0.8333, 0.446], ["Ga", 1.0, 0.3333, 0.446], ["N", 0.0, 0.5, 0.4319], ["N", 0.1667, 0.8333, 0.4319], ["N", 0.0, 0.0, 0.4319], ["N", 0.1667, 0.3333, 0.4319], ["N", 0.3333, 0.6667, 0.4319], ["N", 0.3333, 0.1667, 0.4319], ["N", 0.5, 0.5, 0.4319], ["N", 0.6667, 0.8333, 0.4319], ["N", 0.5, 0.0, 0.4319], ["N", 0.6667, 0.3333, 0.4319], ["N", 0.8333, 0.6667, 0.4319], ["N", 0.8333, 0.1667, 0.4319], ["Ga", 0.0, 0.5, 0.3889], ["Ga", 0.1667, 0.8333, 0.3889], ["Ga", 0.0, 0.0, 0.3889], ["Ga", 0.1667, 0.3333, 0.3889], ["Ga", 0.3333, 0.6667, 0.3889], ["Ga", 0.3333, 0.1667, 0.3889], ["Ga", 0.5, 0.5, 0.3889], ["Ga", 0.6667, 0.8333, 0.3889], ["Ga", 0.5, 0.0, 0.3889], ["Ga", 0.6667, 0.3333, 0.3889], ["Ga", 0.8333, 0.6667, 0.3889], ["Ga", 0.8333, 0.1667, 0.3889], ["N", 0.1667, 0.6667, 0.3748], ["N", 0.3333, 1.0, 0.3748], ["N", 0.1667, 0.1667, 0.3748], ["N", 0.3333, 0.5, 0.3748], ["N", 0.5, 0.8333, 0.3748], ["N", 0.5, 0.3333, 0.3748], ["N", 0.6667, 0.6667, 0.3748], ["N", 0.8333, 1.0, 0.3748], ["N", 0.6667, 0.1667, 0.3748], ["N", 0.8333, 0.5, 0.3748], ["N", 0.0, 0.8333, 0.3748], ["N", 1.0, 0.3333, 0.3748], ["H", 0.3333, 1.0, 0.3523], ["H", 0.1667, 0.1667, 0.3523], ["H", 0.3333, 0.5, 0.3523], ["H", 0.5, 0.8333, 0.3523], ["H", 0.6667, 0.6667, 0.3523], ["H", 0.6667, 0.1667, 0.3523], ["H", 0.8333, 0.5, 0.3523], ["H", 0.0, 0.8333, 0.3523], ["H", 1.0, 0.3333, 0.3523], ["Ga", 0.006, 0.5049, 0.9975], ["Ga", 0.1715, 0.8346, 0.0005], ["Ga", 0.0009, 0.9944, 0.9988], ["Ga", 0.1711, 0.33, 0.9988], ["Ga", 0.3407, 0.6635, 0.001], ["Ga", 0.3368, 0.165, 0.9994], ["Ga", 0.5036, 0.4977, 0.0024], ["Ga", 0.6695, 0.8312, 0.0078], ["Ga", 0.5113, 0.9984, 0.9974], ["Ga", 0.6661, 0.3268, 0.9962], ["Ga", 0.8335, 0.6614, 0.0031], ["Ga", 0.8412, 0.1709, 0.9979], ["N", 0.1733, 0.6675, 0.0138], ["N", 0.3431, 0.9995, 0.0131], ["N", 0.1667, 0.1622, 0.0134], ["N", 0.3343, 0.4948, 0.0149], ["N", 0.5038, 0.8333, 0.015], ["N", 0.504, 0.3299, 0.0141], ["N", 0.6689, 0.6658, 0.0166], ["N", 0.8373, 0.0011, 0.0134], ["N", 0.6729, 0.1659, 0.0127], ["N", 0.8343, 0.4922, 0.0133], ["N", 0.0026, 0.8313, 0.0148], ["N", 0.0069, 0.3366, 0.0127], ["Ga", 0.1666, 0.6663, 0.0566], ["Ga", 0.3351, 0.0002, 0.0563], ["Ga", 0.1671, 0.1666, 0.0565], ["Ga", 0.3325, 0.4986, 0.0573], ["Ga", 0.4986, 0.8341, 0.058], ["Ga", 0.501, 0.3319, 0.0567], ["Ga", 0.6667, 0.6653, 0.059], ["Ga", 0.8361, 0.0028, 0.0574], ["Ga", 0.6674, 0.1671, 0.0559], ["Ga", 0.8331, 0.4969, 0.0564], ["Ga", 0.0009, 0.8338, 0.0573], ["Ga", 0.0015, 0.3346, 0.056], ["N", 0.0, 0.5, 0.0712], ["N", 0.1667, 0.8333, 0.0712], ["N", 0.0, 0.0, 0.0712], ["N", 0.1667, 0.3333, 0.0712], ["N", 0.3333, 0.6667, 0.0712], ["N", 0.3333, 0.1667, 0.0712], ["N", 0.5, 0.5, 0.0712], ["N", 0.6667, 0.8333, 0.0712], ["N", 0.5, 0.0, 0.0712], ["N", 0.6667, 0.3333, 0.0712], ["N", 0.8333, 0.6667, 0.0712], ["N", 0.8333, 0.1667, 0.0712], ["Ga", 0.0, 0.5, 0.1143], ["Ga", 0.1667, 0.8333, 0.1143], ["Ga", 0.0, 0.0, 0.1143], ["Ga", 0.1667, 0.3333, 0.1143], ["Ga", 0.3333, 0.6667, 0.1143], ["Ga", 0.3333, 0.1667, 0.1143], ["Ga", 0.5, 0.5, 0.1143], ["Ga", 0.6667, 0.8333, 0.1143], ["Ga", 0.5, 0.0, 0.1143], ["Ga", 0.6667, 0.3333, 0.1143], ["Ga", 0.8333, 0.6667, 0.1143], ["Ga", 0.8333, 0.1667, 0.1143], ["N", 0.1667, 0.6667, 0.1284], ["N", 0.3333, 1.0, 0.1284], ["N", 0.1667, 0.1667, 0.1284], ["N", 0.3333, 0.5, 0.1284], ["N", 0.5, 0.8333, 0.1284], ["N", 0.5, 0.3333, 0.1284], ["N", 0.6667, 0.6667, 0.1284], ["N", 0.8333, 1.0, 0.1284], ["N", 0.6667, 0.1667, 0.1284], ["N", 0.8333, 0.5, 0.1284], ["N", 0.0, 0.8333, 0.1284], ["N", 1.0, 0.3333, 0.1284], ["Ga", 0.1667, 0.6667, 0.1715], ["Ga", 0.3333, 1.0, 0.1715], ["Ga", 0.1667, 0.1667, 0.1715], ["Ga", 0.3333, 0.5, 0.1715], ["Ga", 0.5, 0.8333, 0.1715], ["Ga", 0.5, 0.3333, 0.1715], ["Ga", 0.6667, 0.6667, 0.1715], ["Ga", 0.8333, 1.0, 0.1715], ["Ga", 0.6667, 0.1667, 0.1715], ["Ga", 0.8333, 0.5, 0.1715], ["Ga", 0.0, 0.8333, 0.1715], ["Ga", 1.0, 0.3333, 0.1715], ["N", 0.0, 0.5, 0.1856], ["N", 0.1667, 0.8333, 0.1856], ["N", 0.0, 0.0, 0.1856], ["N", 0.1667, 0.3333, 0.1856], ["N", 0.3333, 0.6667, 0.1856], ["N", 0.3333, 0.1667, 0.1856], ["N", 0.5, 0.5, 0.1856], ["N", 0.6667, 0.8333, 0.1856], ["N", 0.5, 0.0, 0.1856], ["N", 0.6667, 0.3333, 0.1856], ["N", 0.8333, 0.6667, 0.1856], ["N", 0.8333, 0.1667, 0.1856], ["Ga", 0.0, 0.5, 0.2286], ["Ga", 0.1667, 0.8333, 0.2286], ["Ga", 0.0, 0.0, 0.2286], ["Ga", 0.1667, 0.3333, 0.2286], ["Ga", 0.3333, 0.6667, 0.2286], ["Ga", 0.3333, 0.1667, 0.2286], ["Ga", 0.5, 0.5, 0.2286], ["Ga", 0.6667, 0.8333, 0.2286], ["Ga", 0.5, 0.0, 0.2286], ["Ga", 0.6667, 0.3333, 0.2286], ["Ga", 0.8333, 0.6667, 0.2286], ["Ga", 0.8333, 0.1667, 0.2286], ["N", 0.1667, 0.6667, 0.2427], ["N", 0.3333, 1.0, 0.2427], ["N", 0.1667, 0.1667, 0.2427], ["N", 0.3333, 0.5, 0.2427], ["N", 0.5, 0.8333, 0.2427], ["N", 0.5, 0.3333, 0.2427], ["N", 0.6667, 0.6667, 0.2427], ["N", 0.8333, 1.0, 0.2427], ["N", 0.6667, 0.1667, 0.2427], ["N", 0.8333, 0.5, 0.2427], ["N", 0.0, 0.8333, 0.2427], ["N", 1.0, 0.3333, 0.2427], ["H", 0.3333, 1.0, 0.2652], ["H", 0.1667, 0.1667, 0.2652], ["H", 0.3333, 0.5, 0.2652], ["H", 0.5, 0.8333, 0.2652], ["H", 0.6667, 0.6667, 0.2652], ["H", 0.6667, 0.1667, 0.2652], ["H", 0.8333, 0.5, 0.2652], ["H", 0.0, 0.8333, 0.2652], ["H", 1.0, 0.3333, 0.2652], ["O", 0.4086, 0.9625, 0.8442], ["O", 0.2175, 0.5392, 0.9109], ["Y", 0.3594, 0.3147, 0.8701], ["Lu", 0.8118, 0.7124, 0.7474], ["Y", 0.331, 0.4432, 0.6832], ["Y", 0.6741, 0.0449, 0.6907], ["O", 0.4198, 0.468, 0.8339], ["O", 0.5386, 0.2775, 0.7716], ["Lu", 0.2719, 0.437, 0.8034], ["Lu", 0.9906, 0.1773, 0.7423], ["Y", 0.9894, 0.3471, 0.6785], ["O", 0.1591, 0.7209, 0.7188], ["O", 0.8692, 0.183, 0.9578], ["O", 0.325, 0.139, 0.8983], ["O", 0.312, 0.6236, 0.7822], ["O", 0.1696, 0.2649, 0.7739], ["O", 0.2634, 0.1244, 0.8368], ["O", 0.3221, 0.6444, 0.6595], ["O", 0.6131, 0.8677, 0.8212], ["Lu", 0.4831, 0.6489, 0.7467], ["Lu", 0.9708, 0.1628, 0.867], ["O", 0.6039, 0.1193, 0.8958], ["O", 0.9924, 0.5181, 0.6574], ["Lu", 0.5987, 0.4871, 0.8108], ["Lu", 0.5929, 0.9666, 0.8597], ["Lu", 0.1523, 0.0463, 0.6861], ["O", 0.4856, 0.0053, 0.6616], ["O", 0.4836, 0.4569, 0.9044], ["O", 0.9902, 0.3588, 0.7262], ["O", 0.6419, 0.3059, 0.9554], ["O", 0.1438, 0.2527, 0.8946], ["O", 0.8891, 0.4374, 0.8358], ["Lu", 0.1006, 0.0859, 0.8047], ["Y", 0.4474, 0.1367, 0.8143], ["Lu", 0.7408, 0.3092, 0.8668], ["O", 0.1502, 0.3304, 0.6564], ["O", 0.9585, 0.4542, 0.7785], ["O", 0.648, 0.3468, 0.6575], ["Lu", 0.4813, 0.1873, 0.6812], ["Lu", 0.9747, 0.7906, 0.9384], ["O", 0.3264, 0.1535, 0.9595], ["O", 0.5429, 0.9914, 0.957], ["O", 0.162, 0.8338, 0.9602], ["O", 0.9719, 0.8673, 0.7806], ["O", 0.1344, 0.7265, 0.7793], ["Y", 0.9961, 0.6783, 0.6856], ["Y", 0.0304, 0.3662, 0.9301], ["O", 0.0755, 0.2814, 0.8284], ["O", 0.5717, 0.3231, 0.8422], ["Lu", 0.1397, 0.5648, 0.7494], ["O", 0.9484, 0.9802, 0.8424], ["O", 0.8232, 0.5472, 0.7181], ["O", 0.6782, 0.7764, 0.7696], ["Y", 0.6508, 0.9649, 0.7759], ["Y", 0.807, 0.852, 0.6845], ["O", 0.313, 0.8844, 0.905], ["Lu", 0.7226, 0.0674, 0.9252], ["O", 0.9857, 0.9901, 0.6572], ["O", 0.1842, 0.3273, 0.957], ["O", 0.1249, 0.7684, 0.8388], ["Y", 0.4438, 0.0904, 0.9299], ["Y", 0.1605, 0.1265, 0.93], ["Y", 0.3402, 0.8014, 0.6889], ["O", 0.1648, 0.2034, 0.7156], ["Lu", 0.3463, 0.2752, 0.749], ["O", 0.8196, 0.1822, 0.6573], ["O", 0.64, 0.2083, 0.7139], ["O", 0.7485, 0.9429, 0.8897], ["Y", 0.1471, 0.8866, 0.7508], ["Y", 0.2414, 0.7149, 0.9354], ["O", 0.3038, 0.5609, 0.7195], ["O", 0.5145, 0.8997, 0.7275], ["O", 0.6488, 0.671, 0.7146], ["O", 0.7751, 0.6736, 0.8339], ["Lu", 0.4887, 0.0868, 0.7467], ["O", 0.4624, 0.3555, 0.7074], ["O", 0.5182, 0.5139, 0.9632], ["O", 0.8105, 0.6514, 0.9639], ["O", 0.8233, 0.6787, 0.6594], ["O", 0.6573, 0.8737, 0.6593], ["O", 0.176, 0.8465, 0.6614], ["O", 0.9874, 0.9728, 0.9584], ["Lu", 0.7667, 0.3811, 0.7515], ["O", 0.4483, 0.4726, 0.7731], ["O", 0.3208, 0.039, 0.7158], ["O", 0.0402, 0.9237, 0.8985], ["O", 0.9873, 0.8533, 0.7146], ["Lu", 0.9526, 0.6242, 0.8115], ["O", 0.7331, 0.1537, 0.8391], ["Y", 0.6593, 0.4925, 0.9342], ["Lu", 0.3623, 0.4997, 0.9347], ["Lu", 0.8411, 0.8064, 0.8763], ["O", 0.0324, 0.5295, 0.9572], ["O", 0.823, 0.6485, 0.9047], ["Lu", 0.7974, 0.8494, 0.8099], ["O", 0.3744, 0.67, 0.9615], ["O", 0.313, 0.1752, 0.6565], ["O", 0.8332, 0.0248, 0.7147], ["O", 0.7247, 0.1837, 0.7712], ["O", 0.7721, 0.5544, 0.779], ["O", 0.8878, 0.0722, 0.7861], ["O", 0.5105, 0.5211, 0.6562], ["Lu", 0.8909, 0.2762, 0.8064], ["Lu", 0.654, 0.5076, 0.6859], ["O", 0.2699, 0.0801, 0.7757], ["Y", 0.3015, 0.7857, 0.8118], ["Lu", 0.2235, 0.9436, 0.8706], ["O", 0.8782, 0.2551, 0.8955], ["O", 0.446, 0.9625, 0.7849]]}, "definitions": "The barrier for holes is the channel's valence edge less the insulator's, and that for electrons is the insulator's conduction edge less the channel's. By our own rule, the glass's valence edge passes over one filled level for every 20 anions, which in oxides usually puts it 0.2 to 0.7 eV under the highest, and with nitrogen can put it further. Its conduction edge passes over up to as many empty levels that are spread over fewer than ten atoms.", "notes_on_the_results": {"caveats": ["Half or more of this design's stacks partly crystallised, so its mean barriers aren't those of a wholly amorphous insulator."]}, "run_times": ["r²SCAN and HSE06 on the channel's crystal (4 atoms): 11 s on 16 vCPUs (Intel Xeon).", "melt, quench and vibrations of the glass with PET-MAD, 6 runs (100 atoms): 1,246 to 2,812 s each on 4 vCPUs (AMD EPYC).", "r²SCAN relaxation of the glass in the DFT code, 6 runs (100 atoms): 221 to 1,727 s each on 16 vCPUs (AMD EPYC, Intel Xeon).", "levels of the glass in the DFT code, once with HSE06 and twice with dielectric-dependent PBE0, 6 runs (100 atoms): 574 to 1,264 s each on 16 vCPUs (Intel Xeon).", "melt and quench of the insulator on the channel with PET-MAD, 10 runs (277 atoms): 1,015 to 1,578 s each on 16 vCPUs (AMD EPYC).", "r²SCAN relaxation of the stack in the DFT code, 10 runs (367 atoms): 372 to 1,141 s each on 16 vCPUs (Intel Xeon)."]}